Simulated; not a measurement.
{"formula": "LaMgFeSnO6", "space_group": "Pc", "property": "dielectric response", "method": {"name": "r²SCAN+U (U = 2.5 eV on Fe) finite displacements for the vibrations and the Born charges, by forces and Berry phases, and HSE06 perturbation theory for the electronic permittivity, at 0 K, in its magnetic order", "program": "dft", "known_error": "In our tests of this method on magnetic insulators in which HSE06 gave a value, most of them with a U, the electronic permittivity was typically 5% from the measured one (12 crystals, whose mean errors reached 10%), and the static one typically 7% (15, many measured at room temperature, whose mean errors reached 21%)."}, "notes": ["Perturbation theory here doesn't take r²SCAN with spin, so the electronic permittivity is HSE06's, on the same structure.", "The indices and the reflectance, at normal incidence, hold well below the gap and above the vibrations, and the polarisability is by Clausius and Mossotti's relation. A single permittivity is a mean over directions, and the single index and the reflectance follow from the mean electronic permittivity. The principal indices are listed lowest first, and the birefringence is their spread.", "Tensors have x along a and y in the plane of a and b, and a Born tensor is that of the atom at its site's listed position, with a row for each direction of the field. An element's sites are numbered in the structure's order.", "The listed frequencies are harmonic, at Γ and transverse, with each degenerate set given once. Stability away from Γ wasn't calculated.", "The static permittivity is for a cell that keeps its shape, so it leaves out any part from a piezoelectric strain.", "The values leave out spin–orbit coupling.", "The remaining notes are on the crystal's structure and ground state.", "In our tests on oxides, the gap in r²SCAN with a U missed measured ones by 0.5 eV on average, and was about as often too wide as too narrow.", "r²SCAN+U can choose the wrong magnetic order, or give one to a crystal that really has none."], "structure": {"cell": {"a": 5.405, "b": 5.596, "c": 9.48, "beta": 124.35}, "sites": [["Mg", "2a", 0, 0.1913, 0], ["La", "2a", 0.4612, 0.2876, 0.501], ["Fe", "2a", 0.2233, 0.2485, 0.7524], ["Sn", "2a", 0.7206, 0.2502, 0.2487], ["O", "2a", 0.0637, 0.0188, 0.3159], ["O", "2a", 0.3434, 0.4438, 0.1882], ["O", "2a", 0.4347, 0.0279, 0.6902], ["O", "2a", 0.6148, 0.2788, 1.001], ["O", "2a", 0.8828, 0.1944, 0.5035], ["O", "2a", 0.9737, 0.442, 0.8148]], "relaxed_in": "r²SCAN+U (U = 2.5 eV on Fe)", "starting_structure": "a guess, made by putting other elements into a known structure and scaling its cell"}, "values": {"static_permittivity": 26.1, "electronic_permittivity": 4.43, "ionic_permittivity": 21.7, "refractive_index": 2.11, "principal_refractive_indices": [2.093, 2.111, 2.112], "birefringence": 0.019, "reflectance_below_the_gap": 0.127, "electronic_polarisability_Å3_per_formula_unit": 15.1, "static_permittivity_tensor": [[21.1, 0, 2.6], [0, 23.1, 0], [2.6, 0, 34.2]], "electronic_permittivity_tensor": [[4.45, 0, -0.02], [0, 4.46, 0], [-0.02, 0, 4.38]], "born_charges_e": [{"site": "Mg", "mean": 2.26, "tensor": [[2.25, 0.06, -0.04], [0.03, 2.31, -0.02], [0, -0.05, 2.2]]}, {"site": "La", "mean": 4.18, "tensor": [[4.52, 0.22, -0.06], [0.37, 4.13, -0.03], [0.04, -0.06, 3.9]]}, {"site": "Fe", "mean": 3.85, "tensor": [[3.84, 0.17, -0.34], [-0.05, 3.9, 0.07], [0.16, 0.15, 3.82]]}, {"site": "Sn", "mean": 4.38, "tensor": [[4.31, 0.21, 0.44], [-0.14, 4.43, -0.05], [-0.32, -0.18, 4.4]]}, {"site": "O1", "mean": -2.52, "tensor": [[-2.54, 0.49, -0.19], [0.51, -2.92, -0.44], [-0.15, -0.48, -2.1]]}, {"site": "O2", "mean": -2.39, "tensor": [[-2.44, 0.48, 0.3], [0.51, -2.68, 0.08], [0.31, 0.08, -2.06]]}, {"site": "O3", "mean": -2.52, "tensor": [[-2.65, 0.49, 0.34], [0.51, -2.83, 0.26], [0.33, 0.36, -2.08]]}, {"site": "O4", "mean": -2.35, "tensor": [[-1.9, 0.12, -0.1], [0.21, -2.19, -0.05], [-0.08, -0.01, -2.94]]}, {"site": "O5", "mean": -2.52, "tensor": [[-2.85, 0.2, -0.1], [0.24, -1.64, -0.03], [-0.11, -0.04, -3.07]]}, {"site": "O6", "mean": -2.37, "tensor": [[-2.55, 0.51, -0.24], [0.51, -2.51, -0.18], [-0.17, -0.16, -2.06]]}], "infrared_active_frequencies_cm-1": [83, 98, 106, 107, 129, 143, 151, 157, 162, 165, 171, 177, 186, 191, 200, 221, 227, 228, 230, 246, 248, 254, 268, 269, 273, 289, 291, 294, 297, 297, 304, 323, 337, 345, 355, 357, 368, 396, 418, 423, 430, 431, 446, 465, 470, 492, 503, 511, 519, 536, 552, 565, 602, 621, 622, 699, 700], "permittivity_that_each_adds": [2.7, 0.05, 0.22, 1.94, 0.24, 0.11, 0.34, 1.56, 0.94, 0.35, 0.01, 1.03, 0.25, 0.08, 0.6, 0.0, 0.87, 1.95, 0.28, 0.18, 0.56, 0.23, 0.44, 0.66, 0.77, 0.38, 0.0, 0.15, 0.56, 1.04, 0.12, 0.07, 0.87, 0.01, 0.01, 0.71, 0.03, 0.1, 0.09, 0.15, 0.0, 0.15, 0.04, 0.02, 0.01, 0.01, 0.05, 0.0, 0.1, 0.18, 0.04, 0.22, 0.01, 0.0, 0.14, 0.03, 0.0], "other_optical_frequencies_cm-1": [], "highest_polar_longitudinal_frequency_cm-1": 733}, "ground_state": {"method": "r²SCAN+U", "program": "dft", "energy_above_hull_meV_per_atom": 133, "magnetic_order": "antiferromagnetic"}, "notes_on_the_results": {"notes": ["Of the 21.7 that the ions add to the mean permittivity, 2.70 comes from the vibration at 83 cm⁻¹ (kinetic energy 43% La, 31% O and 17% Sn), 1.95 from that at 228 cm⁻¹ (54% Fe, 26% O and 13% Sn) and 1.94 from that at 107 cm⁻¹ (42% La, 30% O and 16% Mg). The polar vibrations' mean frequency, weighted by what each adds and taken over inverse squares, is 152 cm⁻¹.", "The lowest optical vibration's kinetic energy is 43% La, 31% O and 17% Sn, and the highest one's 99% O.", "For comparison, the crystal was relaxed again and calculated wholly in PBEsol, with a U of 3.5 eV on Fe. Its volume there is 0.5% smaller. Its gap on the k-mesh is then 2.11 eV. That gives a mean electronic permittivity of 5.42 and a static one of 32.5, with the lowest vibration at 68 cm⁻¹. That relaxation, and any run in PBEsol with phonons or Berry phases, count in this record's times, but not in its values."]}, "run_times": {"this_property": ["r²SCAN+U finite-difference Γ-point phonons with their ground state (40 atoms, 32 k-points, spin-polarised): 24 min on 16 vCPUs (Intel Xeon).", "r²SCAN+U single point with Berry-phase polarisation, 61 runs (40 atoms, 48 k-points, spin-polarised): 45 s to 2.1 min each on 16 vCPUs, summing to 72 min.", "HSE06 single point (40 atoms, 12 k-points, spin-polarised): 1.7 min on 16 vCPUs (Intel Xeon).", "HSE06 DFPT permittivity and Born charges with their ground state (40 atoms, 12 k-points, further k-points of its own for the field's response, spin-polarised): 18 min on 32 vCPUs (Intel Xeon).", "PBEsol+U single point, 2 runs (40 atoms, spin-polarised): 15 s (3×3×3 k-mesh) and 32 s (100 k-points) on 16 vCPUs (Intel Xeon).", "PBEsol+U relaxation (40 atoms, 3×3×3 k-mesh, spin-polarised, 5 steps): 39 s on 16 vCPUs (Intel Xeon).", "PBEsol+U single point with band energies, 2 runs (40 atoms, 100 k-points, spin-polarised): 76 s (bands at 45 k-points) and 89 s (bands at 23 k-points) on 16 vCPUs (Intel Xeon).", "PBEsol+U DFPT Γ-point phonons, permittivity and Born charges with their ground state (40 atoms, 32 k-points, further k-points of its own for the field's response, spin-polarised): 7.1 min on 16 vCPUs (Intel Xeon).", "PBEsol+U DFPT Γ-point phonons with their ground state (40 atoms, 128 k-points, spin-polarised): 38 min on 16 vCPUs (Intel Xeon).", "Together these used 49 vCPU-hours."]}}